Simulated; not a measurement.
{"formula": "Ba4Nb2TeO12", "space_group": "R3m", "property": "point defect", "of": {"defect": "interstitial O"}, "method": {"name": "HSE06 supercell at one k-point, with the atoms held where r²SCAN left them after a search in PBEsol, and corrected for its size", "program": "VASP 6.6.1, with our DFT code for the band gap and the permittivities, and pydefect 0.10.1 for the correction"}, "notes": ["Charges from +4 to −2 were calculated, in a supercell of 57 atoms whose images lie 10.0 Å apart. There, at one mean-value k-point, away from Γ, VASP relaxed 25 defect structures with PBEsol, and then, with r²SCAN, the best at each charge that the defect held. A relaxation stops, often at its first step in the second functional, once it is predicted to gain under 4 meV more in the first or 8 meV in the second, and that gain is counted. One that runs out of steps may have up to 50 meV left. The size correction (after Kumagai and Oba) uses a static permittivity of 17 to 35 by axis.", "Each charge's spin was chosen at a k-point that splits degenerate levels, and in PBEsol unless another came close there, so a higher one may be the true one. Only its likeliest places were calculated, so a lower one may have been missed. Only the nearest neighbours are listed, so longer bonds may be left out.", "The remaining notes are on the crystal's structure and ground state.", "In a wide-gap oxide of Ti, V, Nb, Ta, Mo or W, the gap in r²SCAN is typically 0 to 15% below the measured edge of absorption, by our tests."], "caution": "Some of these results are doubtful; see the notes after them.", "values": {"host_band_gap_eV": 4.43, "stable_charges": [3, 1, 0, -2], "transition_levels": [{"charges": "+3/+1", "above_valence_band_eV": 0.68, "below_conduction_band_eV": 3.75}, {"charges": "+1/0", "above_valence_band_eV": 1.08, "below_conduction_band_eV": 3.35}, {"charges": "0/-2", "above_valence_band_eV": 2.47, "below_conduction_band_eV": 1.96}]}, "structure": {"cell": {"a": 5.793, "c": 28.393}, "sites": [["Ba", "3a", 0, 0, 0], ["Ba", "3a", 0, 0, 0.1478], ["Ba", "3a", 0, 0, 0.4228], ["Ba", "3a", 0, 0, 0.576], ["Nb", "3a", 0, 0, 0.2854], ["Nb", "3a", 0, 0, 0.8642], ["Te", "3a", 0, 0, 0.7063], ["O", "9b", 0.161, 0.839, 0.7402], ["O", "9b", 0.1695, 0.8305, 0.5023], ["O", "9b", 0.1711, 0.8289, 0.9172], ["O", "9b", 0.1721, 0.8279, 0.3299]], "relaxed_in": "r²SCAN", "starting_structure": "a guess, made by putting other elements into another crystal's structure, and relaxing or resizing it with learned potentials"}, "ground_state": {"method": "r²SCAN", "program": "our DFT code", "energy_above_hull_meV_per_atom": 1, "magnetic_order": "none"}, "notes_on_the_results": {"notes": ["VASP then ran HSE06 on seven of the defect's structures and on the perfect cell, with the atoms held. Those are the states that were stable in r²SCAN or might become so, and the hybrid hasn't tested any other charge. The valence-band top is the perfect cell's highest level, moved by r²SCAN's step from its k-point to the true top, and the gap of 4.4 eV is HSE06's by our DFT code. These values leave out spin–orbit coupling, which narrows the ground state's gap by 0.02 eV.", "As the Fermi level rises through the gap, the defect's charge goes from +3 to +1, then 0, then −2. (+3/+1) lies 0.68 eV above the valence-band top and 3.75 eV below the conduction-band bottom. It takes more than one electron at once (negative U), and there the charge +2 lies 0.24 eV higher. (+1/0) lies 1.08 eV above the valence-band top and 3.35 eV below the conduction-band bottom. (0/−2) lies 2.47 eV above the valence-band top and 1.96 eV below the conduction-band bottom. It takes more than one electron at once (negative U), and there the charge −1 lies 0.21 eV higher.", "Counting from the valence-band top, the study from r²SCAN's energies, in the same gap, has (+4/+3) at 0.29 eV; (+3/+2) at 0.66 eV; (+2/+1) at 0.73 eV; (+1/0) at 1.21 eV; (0/−2) at 2.53 eV.", "At a charge of −2, it has 1 Te at 1.80 Å and 1 Ba at 2.41 Å, and 3 O atoms have moved 0.8 Å away from it. At a charge of 0, it has 1 O at 1.49 Å, and one O atom has moved 0.7 Å away from it. At a charge of +1, with one unpaired electron and 79% of the atoms' spin on two O, it has 1 O at 1.37 Å. At a charge of +3, with one unpaired electron and 79% of the atoms' spin on two O, it has 2 O at 1.46 Å.", "At a charge of +1, HSE06 leaves a force of 1.9 eV/Å, net of any in the perfect cell, on an atom, so that state might gain up to some tenths of an eV by relaxing.", "In r²SCAN another spin lay about as low at a charge of +2. The hybrid wasn't run with that spin, so such a charge may be more stable than it seems here.", "In the study in r²SCAN, the last hole at a charge of +3 is bound hardly more deeply, if at all, than one that traps itself in the perfect crystal, which gains 0.74 eV with its self-interaction avoided. So it may belong or pass to the host, and that charge may not be stable. In such a compound of Nb, HSE06's gap may be too wide as well as too narrow, and the levels' depths err with it."], "on_the_method": {"known_error": "This sort of defect wasn't checked systematically, but donors' levels deeper than 0.1 eV were 0.3 eV from measured ones on average, and anion vacancies' 0.5 eV."}}, "run_times": {"this_property": ["Our DFT code, r²SCAN single point (19 atoms, 32 k-points): 12 s on 4 vCPUs (AMD EPYC).", "Our DFT code, HSE06 single point with band energies (19 atoms, 25 k-points, bands at 3 k-points): 44 s on 16 vCPUs (AMD EPYC).", "Our DFT code, r²SCAN single point with band energies (19 atoms, 64 k-points, bands at 4 k-points): 14 s on 4 vCPUs (AMD EPYC).", "Our DFT code, r²SCAN DFPT Γ-point phonons, permittivity and Born charges with their ground state (19 atoms, 32 k-points, further k-points of its own for the field's response): 43 s on 16 vCPUs (AMD EPYC).", "pydefect, finite-size charge corrections, 33 runs: 2 to 3 s each on 4 vCPUs, summing to 69 s.", "Its runs, timed or not, include those on the perfect crystal, and the semilocal search for the defect's structures."]}}